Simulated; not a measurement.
{"material": "amorphous Be₀.₉Si₀.₁O₁.₁ on monolayer WS₂", "family": "amorphous insulators on monolayer channels", "design": {"channel": "WS2", "host": "Be", "guest": "Si", "share": 0.1, "nitrogen": 0}, "what": "one periodic stack of amorphous Be₀.₉Si₀.₁O₁.₁ and monolayer WS₂, with two interfaces", "formula": "Be68W12H8O88S24Si8", "method": "A stack is periodic, with one perfect trigonal prismatic sheet of 12 formula units between the two faces of a film of the insulator. The film was melted and quenched alone by the learned potential PET-MAD, with every mass set to 25 u, and four hydrogens on each face, which extra anions balance (two H₂O in an oxide). Restraints kept it within 21 Å, the anions apart, and each hydrogen on an anion near its face. That potential, with D3's dispersion, laid the sheet on the film and set the stack's height. Then r²SCAN+rVV10 relaxed its atoms for up to about eight steps at Γ, and r²SCAN at one other k-point lined up the sheet and the film's middle by the potentials at their atoms. The insulator's edges are medians over 6 cells of the glass alone, which PET-MAD quenched and r²SCAN relaxed. They are from PBE0 with 1/ε∞ of exact exchange, in one snapshot of PET-MAD's zero-point and 300 K vibrations. The sheet is cut from the 2H crystal, as r²SCAN+rVV10 relaxes that. Its edges are the free sheet's in HSE06, each moved as spin–orbit coupling moves r²SCAN's. The code is our DFT code, but for the crystal, the spin–orbit shifts and the glass's ε∞, which are VASP's.", "check_against_measurements": {"summary": "This method failed its check, against 20 barriers for holes by photoemission on MoS₂ and WS₂ of one or more layers. A change of insulator was 1.31 eV off (root mean square), where 0.5 was allowed and predicting no change gives 1.28. The values were 1.0 eV off, and the worst, one each of TiO₂ and ZnO, 2.5 eV. Three changes of channel on silica were 0.95 eV off, against 0.57. Six conduction edges by internal photoemission were from 0.4 eV too low to 1.4 eV too high. These figures are from before hydrogen was tethered to the anions in the melt. The channel's gap, which the barrier for electrons subtracts, is unchecked, as are the density, the permittivity and the bonds.", "properties": {}}, "caveats": ["The barriers rest on the dipoles of the film's faces, which the potential and the assumed amount of hydrogen set, and the standard errors leave that out. The potential feels no long-range field, and nothing keeps a film unpolarised. So a stack's barriers are for the film's middle, between faces whose own can differ by 2 eV. An insulator that is grown on a sheet may meet it quite differently, and its screening of the sheet's gap isn't included.", "A stack has a gap if r²SCAN gives it over 0.3 eV at its one k-point. The others are averaged in, and the mean is unsound if they are the majority.", "By our own rule, a cell is partly crystallised if its cations' strongest Bragg peak is over half a perfect crystal's. Glassy ones have 0.15 to 0.4 of it, and some lie between.", "The hybrid's gaps of these glasses can miss those of real films by about 2 eV either way. Silica's is 9.9 eV against a measured 8.9 (Afanas'ev and Stesmans, 2000).", "The quick quench leaves defects in some films, such as molecules of water, or silicon with under four anions."], "this_stack": {"electron_barrier_ev": 3.263, "hole_barrier_ev": 3.13, "r2scan_gap_at_one_k_point_ev": 2.481}, "mean_of_all_stacks": {"electron_barrier_ev": 3.267, "hole_barrier_ev": 3.126, "percent_with_a_gap": 100.0}, "partly_crystallised": false, "strongest_bragg_peak_of_the_cations": 0.186, "closest_pair_across_without_hydrogen": {"atoms": "S–Be", "angstrom": 2.98}, "hydrogens_on_no_anion": 0, "oxygens_with_two_or_more_hydrogens": 0, "silicons_with_under_four_anions": 0, "quench_ps": 15.3, "structure_from_learned_potential": {"lattice_angstrom": [[10.97, 0.0, 0.0], [-5.485, 9.5, 0.0], [0.0, 0.0, 26.572]], "sites_fractional": [["W", 0.1842, 0.6822, 0.0644], ["S", 0.851, 0.3481, 0.0054], ["S", 0.8527, 0.3484, 0.1225], ["W", 0.3507, 0.0148, 0.0651], ["S", 0.0179, 0.6819, 0.0058], ["S", 0.0182, 0.6813, 0.1236], ["W", 0.1839, 0.1809, 0.0648], ["S", 0.8511, 0.8476, 0.0059], ["S", 0.8506, 0.8484, 0.1236], ["W", 0.3517, 0.5145, 0.0641], ["S", 0.0178, 0.1808, 0.0055], ["S", 0.0172, 0.1818, 0.1232], ["W", 0.5178, 0.8482, 0.0647], ["S", 0.1849, 0.5156, 0.0054], ["S", 0.1852, 0.5155, 0.1222], ["W", 0.5179, 0.3486, 0.0645], ["S", 0.1844, 0.0142, 0.0062], ["S", 0.1845, 0.0147, 0.1239], ["W", 0.6845, 0.6813, 0.0647], ["S", 0.3505, 0.347, 0.0058], ["S", 0.3508, 0.3482, 0.1233], ["W", 0.8511, 0.0145, 0.0644], ["S", 0.5181, 0.682, 0.0057], ["S", 0.5172, 0.6816, 0.1233], ["W", 0.6848, 0.1817, 0.0642], ["S", 0.3511, 0.8491, 0.0064], ["S", 0.3511, 0.8479, 0.1233], ["W", 0.8512, 0.515, 0.0645], ["S", 0.5171, 0.1808, 0.0059], ["S", 0.5184, 0.1825, 0.1229], ["W", 0.0175, 0.8478, 0.065], ["S", 0.6844, 0.5149, 0.0058], ["S", 0.6847, 0.5147, 0.1235], ["W", 0.0179, 0.3476, 0.0638], ["S", 0.684, 0.0145, 0.0056], ["S", 0.6847, 0.0154, 0.1229], ["O", 0.0737, 0.4323, 0.5348], ["Be", 0.9674, 0.3566, 0.4221], ["O", 0.7374, 0.5291, 0.5853], ["Be", 0.9294, 0.8901, 0.5866], ["O", 0.1539, 0.6297, 0.7799], ["O", 0.3218, 0.8883, 0.7135], ["O", 0.2979, 0.2277, 0.3425], ["Be", 0.2978, 0.8608, 0.5025], ["Be", 0.9394, 0.6732, 0.3019], ["Be", 0.614, 0.924, 0.6961], ["O", 0.6652, 0.9435, 0.5262], ["O", 0.3902, 0.1834, 0.5468], ["O", 0.9151, 0.9023, 0.7347], ["O", 0.185, 0.4624, 0.7206], ["Be", 0.1167, 0.051, 0.647], ["O", 0.3322, 0.4395, 0.4014], ["Be", 0.68, 0.1515, 0.2268], ["Be", 0.432, 0.0731, 0.3397], ["O", 0.9351, 0.1369, 0.6938], ["Be", 0.8037, 0.8088, 0.3284], ["O", 0.5824, 0.1736, 0.3666], ["Be", 0.0657, 0.3008, 0.5072], ["Si", 0.841, 0.3829, 0.713], ["Be", 0.8182, 0.4198, 0.2736], ["Be", 0.9097, 0.7591, 0.4984], ["O", 0.0861, 0.4509, 0.3762], ["O", 0.9208, 0.3322, 0.7538], ["Be", 0.942, 0.2525, 0.2606], ["Be", 0.6881, 0.5312, 0.5214], ["Be", 0.4769, 0.5728, 0.3907], ["O", 0.7423, 0.6356, 0.6865], ["O", 0.7351, 0.4281, 0.3188], ["Si", 0.4832, 0.5735, 0.5608], ["O", 0.3929, 0.6468, 0.5496], ["Be", 0.2158, 0.8401, 0.3622], ["Be", 0.324, 0.6718, 0.505], ["Be", 0.4415, 0.9406, 0.7523], ["O", 0.8048, 0.6785, 0.3133], ["O", 0.2594, 0.7364, 0.3826], ["O", 0.7184, 0.4055, 0.7334], ["Be", 0.2914, 0.9925, 0.6826], ["O", 0.5995, 0.8588, 0.2729], ["Be", 0.3229, 0.0556, 0.4373], ["O", 0.5275, 0.0309, 0.2199], ["O", 0.5505, 0.4168, 0.6581], ["Be", 0.9006, 0.3425, 0.5176], ["Be", 0.886, 0.9767, 0.6824], ["O", 0.5018, 0.8482, 0.6549], ["Be", 0.7555, 0.7613, 0.715], ["O", 0.5759, 0.5634, 0.8426], ["O", 0.8274, 0.6052, 0.4878], ["O", 0.3903, 0.1142, 0.2812], ["O", 0.0452, 0.3574, 0.6303], ["O", 0.8374, 0.0612, 0.7858], ["Be", 0.7001, 0.3682, 0.5687], ["Be", 0.0405, 0.4907, 0.2603], ["Be", 0.3577, 0.8399, 0.6572], ["O", 0.2889, 0.3612, 0.6748], ["O", 0.9638, 0.8815, 0.4584], ["O", 0.5391, 0.5038, 0.3531], ["Si", 0.5398, 0.6378, 0.7962], ["Be", 0.1672, 0.601, 0.354], ["Be", 0.1027, 0.5488, 0.4924], ["Be", 0.6422, 0.8416, 0.3914], ["O", 0.0051, 0.5861, 0.5983], ["O", 0.587, 0.6586, 0.6104], ["O", 0.796, 0.1106, 0.605], ["O", 0.4314, 0.9373, 0.3119], ["Be", 0.1374, 0.7305, 0.2709], ["O", 0.4297, 0.9677, 0.5433], ["Be", 0.2783, 0.1548, 0.2909], ["O", 0.0359, 0.0103, 0.3637], ["O", 0.6898, 0.7664, 0.7736], ["O", 0.7738, 0.8291, 0.3839], ["O", 0.3568, 0.0059, 0.6311], ["O", 0.1859, 0.6043, 0.2915], ["Be", 0.9092, 0.1826, 0.746], ["Be", 0.6826, 0.5318, 0.3315], ["O", 0.8388, 0.2622, 0.3821], ["O", 0.7231, 0.3119, 0.2284], ["O", 0.9603, 0.9374, 0.6403], ["O", 0.9453, 0.7815, 0.557], ["O", 0.5979, 0.2093, 0.5955], ["Be", 0.654, 0.4762, 0.7024], ["Be", 0.6833, 0.0217, 0.7947], ["Be", 0.1639, 0.6875, 0.5817], ["Be", 0.7936, 0.4628, 0.4637], ["O", 0.7149, 0.8657, 0.6812], ["O", 0.0569, 0.3802, 0.2255], ["O", 0.2389, 0.5756, 0.4575], ["O", 0.2229, 0.7174, 0.6357], ["O", 0.2924, 0.0044, 0.3774], ["O", 0.3593, 0.8006, 0.8942], ["O", 0.9259, 0.0067, 0.5524], ["O", 0.0942, 0.8279, 0.767], ["Be", 0.3219, 0.4559, 0.7223], ["O", 0.5957, 0.9917, 0.7441], ["Be", 0.5194, 0.9116, 0.5158], ["O", 0.1806, 0.1421, 0.6006], ["O", 0.4582, 0.5312, 0.7515], ["O", 0.4456, 0.7008, 0.8201], ["O", 0.8919, 0.1941, 0.5107], ["Be", 0.2186, 0.7928, 0.7677], ["Si", 0.3919, 0.9784, 0.2554], ["Be", 0.3594, 0.7258, 0.4241], ["Be", 0.8973, 0.6315, 0.5785], ["O", 0.3602, 0.8823, 0.8022], ["O", 0.9887, 0.5357, 0.7], ["Be", 0.0803, 0.1231, 0.5591], ["O", 0.6507, 0.9733, 0.3656], ["O", 0.1325, 0.086, 0.269], ["Be", 0.5761, 0.2561, 0.4145], ["Be", 0.5504, 0.9097, 0.3211], ["O", 0.4116, 0.8242, 0.4738], ["O", 0.9697, 0.5925, 0.257], ["Be", 0.4087, 0.3878, 0.6415], ["Be", 0.6941, 0.1249, 0.3754], ["O", 0.4946, 0.7176, 0.3996], ["Be", 0.8229, 0.9185, 0.775], ["O", 0.7957, 0.2719, 0.6667], ["Be", 0.2046, 0.0967, 0.3776], ["O", 0.9331, 0.4376, 0.4664], ["Be", 0.0782, 0.4966, 0.7423], ["O", 0.0818, 0.3031, 0.4458], ["O", 0.002, 0.2082, 0.3119], ["Si", 0.4493, 0.8422, 0.8425], ["Be", 0.2027, 0.4478, 0.4201], ["O", 0.3883, 0.4106, 0.5833], ["O", 0.5736, 0.5701, 0.5146], ["O", 0.201, 0.1199, 0.4369], ["Be", 0.1672, 0.2273, 0.4593], ["Si", 0.44, 0.0895, 0.5812], ["O", 0.1681, 0.2349, 0.5189], ["O", 0.1916, 0.7035, 0.5249], ["Be", 0.7583, 0.977, 0.2638], ["Be", 0.7411, 0.2224, 0.6108], ["Be", 0.9688, 0.319, 0.3413], ["Be", 0.9985, 0.4273, 0.5881], ["Si", 0.8102, 0.0604, 0.5485], ["Be", 0.5919, 0.7807, 0.6406], ["O", 0.8585, 0.9389, 0.2907], ["O", 0.091, 0.7684, 0.3236], ["Be", 0.6623, 0.5672, 0.6333], ["Be", 0.2982, 0.2551, 0.5638], ["Be", 0.0712, 0.6125, 0.6532], ["Be", 0.3858, 0.375, 0.3619], ["O", 0.2309, 0.9337, 0.4746], ["Be", 0.063, 0.9221, 0.7317], ["O", 0.4636, 0.182, 0.452], ["Be", 0.7423, 0.3478, 0.3651], ["Be", 0.1202, 0.9712, 0.4648], ["O", 0.7082, 0.3969, 0.4149], ["Be", 0.9215, 0.9065, 0.4058], ["O", 0.8348, 0.3469, 0.5696], ["Be", 0.1602, 0.3829, 0.6692], ["O", 0.7981, 0.1194, 0.2418], ["O", 0.6524, 0.3674, 0.5118], ["O", 0.9202, 0.3658, 0.2927], ["Si", 0.0155, 0.0681, 0.3084], ["O", 0.2497, 0.8458, 0.2368], ["Be", 0.5013, 0.2531, 0.5025], ["O", 0.6064, 0.9705, 0.8439], ["Be", 0.9093, 0.2179, 0.6505], ["O", 0.1792, 0.0263, 0.6961], ["H", 0.1047, 0.3845, 0.1949], ["H", 0.5469, 0.8649, 0.2445], ["H", 0.2734, 0.6145, 0.2801], ["H", 0.6594, 0.3334, 0.2111], ["H", 0.6028, 0.4959, 0.8327], ["H", 0.3894, 0.7629, 0.921], ["H", 0.2223, 0.6171, 0.7985], ["H", 0.0106, 0.7508, 0.781]]}, "structure_after_r2scan": {"lattice_angstrom": [[10.97, 0.0, 0.0], [-5.485, 9.5, 0.0], [0.0, 0.0, 26.572]], "sites_fractional": [["W", 0.2131, 0.7545, 0.0591], ["S", 0.8799, 0.4209, 1.0], ["S", 0.8809, 0.4211, 0.1182], ["W", 0.3796, 0.0871, 0.0595], ["S", 0.0464, 0.7543, 0.0001], ["S", 0.0467, 0.754, 0.1185], ["W", 0.2139, 0.2539, 0.059], ["S", 0.8795, 0.9199, 0.0003], ["S", 0.8798, 0.9208, 0.1185], ["W", 0.3802, 0.5874, 0.0594], ["S", 0.0465, 0.2534, 0.9999], ["S", 0.0468, 0.253, 0.1173], ["W", 0.5459, 0.9209, 0.0594], ["S", 0.2137, 0.5875, 0.0003], ["S", 0.2129, 0.5875, 0.1182], ["W", 0.5468, 0.4211, 0.0594], ["S", 0.2133, 0.0868, 0.0002], ["S", 0.2131, 0.0873, 0.1185], ["W", 0.7132, 0.754, 0.0596], ["S", 0.3806, 0.4212, 0.0002], ["S", 0.3797, 0.4205, 0.1184], ["W", 0.8794, 0.0867, 0.059], ["S", 0.5468, 0.7544, 0.0004], ["S", 0.5464, 0.7545, 0.1186], ["W", 0.7137, 0.2546, 0.0592], ["S", 0.38, 0.9219, 0.0004], ["S", 0.3786, 0.9198, 0.1182], ["W", 0.8802, 0.5875, 0.0593], ["S", 0.5464, 0.2542, 0.0004], ["S", 0.5467, 0.2542, 0.1183], ["W", 0.0465, 0.9205, 0.0594], ["S", 0.7133, 0.5876, 0.0003], ["S", 0.7137, 0.5874, 0.1186], ["W", 0.0464, 0.4205, 0.0589], ["S", 0.7126, 0.0872, 0.0001], ["S", 0.7134, 0.0879, 0.118], ["O", 0.0667, 0.4168, 0.5361], ["Be", 0.962, 0.3446, 0.4226], ["O", 0.7309, 0.5132, 0.586], ["Be", 0.9232, 0.8753, 0.5882], ["O", 0.147, 0.6107, 0.7827], ["O", 0.3152, 0.868, 0.7148], ["O", 0.2964, 0.2161, 0.3431], ["Be", 0.2904, 0.846, 0.5039], ["Be", 0.9381, 0.6645, 0.3011], ["Be", 0.6073, 0.9034, 0.6993], ["O", 0.6585, 0.9307, 0.5263], ["O", 0.3837, 0.1708, 0.5465], ["O", 0.9089, 0.8849, 0.7371], ["O", 0.1753, 0.4445, 0.7225], ["Be", 0.1136, 0.0341, 0.6487], ["O", 0.3285, 0.4278, 0.4017], ["Be", 0.6801, 0.1395, 0.2258], ["Be", 0.4284, 0.0603, 0.3395], ["O", 0.9272, 0.1202, 0.6958], ["Be", 0.8002, 0.7975, 0.3289], ["O", 0.5789, 0.1614, 0.3661], ["Be", 0.0592, 0.2858, 0.508], ["Si", 0.8302, 0.3638, 0.7151], ["Be", 0.8146, 0.4073, 0.2735], ["Be", 0.9039, 0.7462, 0.4992], ["O", 0.0824, 0.4392, 0.377], ["O", 0.9098, 0.3128, 0.756], ["Be", 0.9403, 0.2417, 0.2608], ["Be", 0.6819, 0.5162, 0.5218], ["Be", 0.4733, 0.5615, 0.3909], ["O", 0.7356, 0.6178, 0.6881], ["O", 0.7312, 0.4163, 0.3186], ["Si", 0.4775, 0.5589, 0.5618], ["O", 0.3903, 0.6357, 0.5506], ["Be", 0.2121, 0.828, 0.3625], ["Be", 0.3197, 0.6584, 0.5061], ["Be", 0.4346, 0.9249, 0.7544], ["O", 0.803, 0.668, 0.3135], ["O", 0.2548, 0.7239, 0.3835], ["O", 0.7062, 0.3847, 0.7354], ["Be", 0.2831, 0.9718, 0.6834], ["O", 0.5968, 0.8457, 0.2736], ["Be", 0.3197, 0.0394, 0.4377], ["O", 0.5267, 0.0213, 0.2199], ["O", 0.5434, 0.4005, 0.659], ["Be", 0.8938, 0.3278, 0.5186], ["Be", 0.8815, 0.9604, 0.6845], ["O", 0.4915, 0.8192, 0.6598], ["Be", 0.7508, 0.7432, 0.7173], ["O", 0.5616, 0.544, 0.8449], ["O", 0.8212, 0.5922, 0.4879], ["O", 0.3875, 0.1023, 0.281], ["O", 0.0368, 0.3405, 0.6319], ["O", 0.8299, 0.0432, 0.7883], ["Be", 0.6928, 0.3523, 0.5692], ["Be", 0.0379, 0.4806, 0.2604], ["Be", 0.3452, 0.7984, 0.6653], ["O", 0.2821, 0.3469, 0.676], ["O", 0.9592, 0.8696, 0.4595], ["O", 0.5363, 0.4937, 0.3531], ["Si", 0.5313, 0.6208, 0.7979], ["Be", 0.1652, 0.5887, 0.3543], ["Be", 0.0981, 0.5345, 0.494], ["Be", 0.639, 0.8303, 0.3922], ["O", 0.9976, 0.5705, 0.5997], ["O", 0.582, 0.6418, 0.6116], ["O", 0.7876, 0.0946, 0.6062], ["O", 0.4273, 0.9243, 0.3118], ["Be", 0.1364, 0.7204, 0.2706], ["O", 0.4208, 0.9529, 0.545], ["Be", 0.2759, 0.1433, 0.2912], ["O", 0.033, 0.9991, 0.3648], ["O", 0.6829, 0.7485, 0.7762], ["O", 0.7701, 0.8169, 0.3845], ["O", 0.3416, 0.9997, 0.6311], ["O", 0.1838, 0.5928, 0.292], ["Be", 0.9006, 0.1643, 0.7482], ["Be", 0.6801, 0.5213, 0.3316], ["O", 0.8351, 0.2499, 0.3822], ["O", 0.7206, 0.2994, 0.2283], ["O", 0.9559, 0.9218, 0.6421], ["O", 0.9384, 0.7666, 0.5581], ["O", 0.5901, 0.1934, 0.596], ["Be", 0.6461, 0.4581, 0.7036], ["Be", 0.6761, 0.0044, 0.7972], ["Be", 0.1578, 0.6701, 0.5837], ["Be", 0.7889, 0.45, 0.4637], ["O", 0.7103, 0.8486, 0.6836], ["O", 0.0564, 0.3711, 0.2259], ["O", 0.2339, 0.5615, 0.4589], ["O", 0.2135, 0.6926, 0.6385], ["O", 0.2894, 0.9921, 0.3775], ["O", 0.3573, 0.7828, 0.8979], ["O", 0.9189, 0.9921, 0.5544], ["O", 0.0875, 0.8111, 0.7708], ["Be", 0.3133, 0.4396, 0.7236], ["O", 0.5886, 0.9737, 0.7463], ["Be", 0.5119, 0.8985, 0.5173], ["O", 0.1742, 0.1289, 0.6024], ["O", 0.4499, 0.517, 0.7524], ["O", 0.4365, 0.6838, 0.8217], ["O", 0.8856, 0.1793, 0.5117], ["Be", 0.2095, 0.7737, 0.7721], ["Si", 0.3903, 0.967, 0.255], ["Be", 0.3554, 0.7139, 0.4248], ["Be", 0.8905, 0.6164, 0.5796], ["O", 0.3534, 0.8661, 0.8043], ["O", 0.9778, 0.5172, 0.7025], ["Be", 0.0731, 0.1097, 0.5613], ["O", 0.6464, 0.9607, 0.3655], ["O", 0.1293, 0.0739, 0.2699], ["Be", 0.5724, 0.2418, 0.4147], ["Be", 0.5444, 0.8938, 0.3214], ["O", 0.4054, 0.8108, 0.475], ["O", 0.9673, 0.5815, 0.257], ["Be", 0.4016, 0.3722, 0.6426], ["Be", 0.6907, 0.1126, 0.3746], ["O", 0.4904, 0.7061, 0.4001], ["Be", 0.8168, 0.9009, 0.7777], ["O", 0.7866, 0.2548, 0.6682], ["Be", 0.2024, 0.0854, 0.3784], ["O", 0.927, 0.4235, 0.4673], ["Be", 0.0685, 0.4787, 0.7445], ["O", 0.0773, 0.2895, 0.4467], ["O", 0.0008, 0.198, 0.3125], ["Si", 0.4422, 0.8251, 0.845], ["Be", 0.1987, 0.4348, 0.421], ["O", 0.3809, 0.3965, 0.5843], ["O", 0.5672, 0.5547, 0.5155], ["O", 0.1986, 0.108, 0.4378], ["Be", 0.1622, 0.213, 0.4605], ["Si", 0.4302, 0.0758, 0.5823], ["O", 0.1605, 0.2197, 0.5202], ["O", 0.1855, 0.6882, 0.5268], ["Be", 0.7553, 0.9649, 0.2644], ["Be", 0.7326, 0.2061, 0.6121], ["Be", 0.9663, 0.3077, 0.3416], ["Be", 0.9904, 0.4098, 0.5895], ["Si", 0.8032, 0.0455, 0.5496], ["Be", 0.5874, 0.76, 0.6438], ["O", 0.8554, 0.9281, 0.2919], ["O", 0.0895, 0.7585, 0.3231], ["Be", 0.656, 0.55, 0.6344], ["Be", 0.2914, 0.2407, 0.5647], ["Be", 0.0593, 0.5913, 0.6551], ["Be", 0.3836, 0.3639, 0.3623], ["O", 0.2244, 0.9173, 0.4745], ["Be", 0.0571, 0.9046, 0.7347], ["O", 0.4615, 0.1641, 0.4525], ["Be", 0.737, 0.3354, 0.3648], ["Be", 0.1162, 0.9589, 0.4655], ["O", 0.7033, 0.3839, 0.4149], ["Be", 0.9174, 0.8947, 0.4068], ["O", 0.8275, 0.331, 0.5706], ["Be", 0.1519, 0.366, 0.6707], ["O", 0.7975, 0.1078, 0.2422], ["O", 0.6468, 0.3527, 0.5122], ["O", 0.9182, 0.3552, 0.2931], ["Si", 0.0126, 0.0568, 0.3093], ["O", 0.2487, 0.8338, 0.2361], ["Be", 0.4959, 0.2373, 0.5028], ["O", 0.5982, 0.9551, 0.8464], ["Be", 0.9007, 0.2006, 0.6523], ["O", 0.1714, 0.0059, 0.6986], ["H", 0.0918, 0.3701, 0.1931], ["H", 0.543, 0.8458, 0.2445], ["H", 0.2696, 0.5997, 0.2797], ["H", 0.6435, 0.3112, 0.2172], ["H", 0.5922, 0.4784, 0.8365], ["H", 0.3273, 0.6903, 0.9109], ["H", 0.2199, 0.5984, 0.7983], ["H", 0.004, 0.7374, 0.7864]]}, "definitions": "The barrier for holes is the channel's valence edge less the insulator's, and that for electrons is the insulator's conduction edge less the channel's. By our own rule, the glass's valence edge passes over one filled level for every 20 anions, which in oxides usually puts it 0.2 to 0.7 eV under the highest, and with nitrogen can put it further. Its conduction edge passes over up to as many empty levels that are spread over fewer than ten atoms.", "run_times": ["r²SCAN and HSE06 on the channel in our DFT code, 2 runs (3 to 12 atoms): 22 to 28 s each on 16 vCPUs (AMD EPYC, Intel Xeon).", "melt, quench and vibrations of the glass with PET-MAD, 6 runs (145 atoms): 2,583 to 5,007 s each on 4 vCPUs (AMD EPYC).", "r²SCAN relaxation of the glass in our DFT code, 6 runs (145 atoms): 66 to 202 s each on 16 vCPUs (AMD EPYC).", "levels of the glass in our DFT code, once with HSE06 and twice with dielectric-dependent PBE0, 6 runs (145 atoms): 202 to 421 s each on 16 vCPUs (AMD EPYC, Intel Xeon).", "melt and quench of the film with PET-MAD, 16 runs (172 atoms): 2,074 to 4,682 s each on 4 vCPUs (AMD EPYC).", "relaxation of the sheet on the film with PET-MAD and D3, 16 runs (208 atoms): 339 to 946 s each on 4 vCPUs (AMD EPYC).", "r²SCAN+rVV10 relaxation of the stack in our DFT code, 16 runs (208 atoms): 47 to 109 s each on 16 vCPUs (AMD EPYC, Intel Xeon)."]}